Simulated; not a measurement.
{"formula": "Cu3Mo2O9", "space_group": "Pnma", "property": "refractive index and optical absorption", "method": {"name": "r²SCAN by independent particles, moved to HSE06's gap, without excitons, local fields, phonons or spin–orbit coupling", "program": "dft", "known_error": "We have no test on magnets, and in our tests on 54 other crystals with direct gaps over 1.2 eV, it missed the refractive index measured below the gap by 3% on average."}, "notes": ["The onsets share the error of HSE06's gap. In our tests on nine magnetic oxides of copper, HSE06's gap was always wider than the measured one, by 1.4 eV on average.", "The remaining notes are on the crystal's structure and ground state.", "A real form can lie above another if it is made at high pressure or temperature. DFT can also misrank two forms, as r²SCAN puts rutile above anatase, and hcp Co above bcc.", "r²SCAN can choose the wrong magnetic order, or give one to a crystal that really has none."], "caution": "Some of these results are doubtful; see the notes after them.", "values": {"refractive_index_at_long_wavelengths": 2.06, "electronic_permittivity": 4.23, "refractive_index_at_589_nm": 2.13, "refractive_index_at_589_nm_by_polarisation": {"along a": 2.08, "along b": 2.18, "along c": 2.13}, "birefringence_at_long_wavelengths": 0.076, "birefringence_at_589_nm": 0.1, "abbe_number": 19, "onset_of_direct_absorption_at_1_per_μm_eV": 3.51, "onset_above_band_gap_eV": 0.07, "onset_of_direct_absorption_at_10_per_μm_eV": 3.62, "direct_absorption_at_589_nm_per_μm": 0, "efficiency_of_an_ideal_solar_cell_0.5_μm_thick_by_direct_absorption_percent": 1.2}, "structure": {"cell": {"a": 7.777, "b": 6.835, "c": 14.597}, "sites": [["Cu", "4a", 0, 0, 0], ["Cu", "4c", 0.1561, 0.25, 0.1344], ["Cu", "4c", 0.3023, 0.25, 0.9327], ["Mo", "4c", 0.138, 0.25, 0.3813], ["Mo", "4c", 0.2493, 0.25, 0.6582], ["O", "4c", 0.0435, 0.25, 0.6069], ["O", "4c", 0.0932, 0.25, 0.0066], ["O", "4c", 0.1761, 0.25, 0.2624], ["O", "4c", 0.2232, 0.25, 0.7748], ["O", "4c", 0.4185, 0.25, 0.0976], ["O", "8d", 0.1279, 0.5373, 0.1231], ["O", "8d", 0.2312, 0.0358, 0.4309]], "relaxed_in": "r²SCAN", "starting_structure": "a measured one from the Crystallography Open Database"}, "ground_state": {"method": "r²SCAN", "program": "dft", "energy_above_hull_meV_per_atom": 10, "magnetic_order": "antiferromagnetic"}, "notes_on_the_results": {"notes": ["Every transition is moved up by 2.26 eV, which makes the least direct gap 3.47 eV, as in HSE06. The band gap in HSE06 is 3.45 eV, and without phonons nothing is absorbed between the two.", "The transition across r²SCAN's least direct gap, at Γ, is forbidden or nearly so: its Kane energy 2|p|²/m is under 0.01 eV. The first transition at that point whose mean Kane energy is 1 eV or more lies 3.01 eV higher.", "The polarisations' onsets lie close together: their spread, from where one reaches 1 per μm to where all do, is 0.04 eV.", "Up to 10 eV, the mean ε₂, smoothed, has peaks of 2.1 at 4.0 eV, 1.9 at 4.6 eV, 3.6 at 5.8 eV and 5.4 at 8.1 eV.", "The shift exceeds the gap that it corrects, so the strength of the absorption near the edge is uncertain. Where that absorption is strong, the index is uncertain too, even at long wavelengths. In a magnet one shift for all transitions is crude, and those within an ion's own shell, which colour many such crystals, are missing. Its magnetic order, with its orbitals, has less symmetry than the given structure, and so adds to any difference between polarisations. Domains, or warmth, would average that part out.", "The remaining notes are on the crystal's structure and ground state.", "Another structure of this formula, one from the Materials Project in space group P-1, lies 7 meV per atom below the crystal.", "In its magnetic order, a distortion shifts atoms by up to 0.01 Å, which is averaged out in the structure that is given.", "Without a U, the gap in r²SCAN of a compound with moments on an open d shell can be several times too narrow."]}, "run_times": {"this_property": ["HSE06 single point with band energies (56 atoms, 8 k-points, bands at 5 k-points, spin-polarised): 5.1 min on 32 vCPUs (AMD EPYC).", "r²SCAN single point with independent-particle optics, 2 runs (56 atoms, 60 k-points, spin-polarised): 9.1 min (1 k-point for the optics, 111 empty bands) and 59 min (206 empty bands) on 16 vCPUs (AMD EPYC).", "Together these used 21 vCPU-hours."]}}